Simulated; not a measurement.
{"formula": "C10H9ClN2O4", "space_group": "P2_1", "property": "electric field gradients and quadrupole couplings", "method": {"name": "r²SCAN+rVV10", "program": "dft", "known_error": "In our tests on 74 crystals, 83 quadrupole couplings of various elements lay typically 10% from the measured ones, and within 25% four times in five, though small ones can be far off."}, "notes": ["The gradients are for atoms at rest. Vzz is the tensor's principal value of largest size. A coupling is the size of eQVzz/h, for the isotope's tabulated quadrupole moment Q (Stone, IAEA, INDC(NDS)-0833, 2021). A site's number counts its element's sites in the structure's order.", "Our tests had no ²H, and no ¹⁴N in a molecule. Where water or a CH₃, NH₃ or NH₄ group turns, a measured coupling is an average, and can be far smaller.", "The remaining notes are on the crystal's structure and ground state.", "In a crystal of molecules, the gap in r²SCAN+rVV10 was typically 35 to 45% narrower than by G₀W₀ in our tests."], "structure": {"cell": {"a": 7.077, "b": 6.471, "c": 11.521, "beta": 106}, "sites": [["C", "2a", 0.0419, -0.0015, 0.4252], ["C", "2a", 0.0676, 0.9809, 0.3095], ["C", "2a", 0.1017, 0.5, 0.8015], ["C", "2a", 0.0948, 0.9864, 0.9226], ["C", "2a", 0.1909, 0.7175, 0.8167], ["C", "2a", 0.2017, 0.9934, 0.5265], ["C", "2a", 0.2565, 0.9584, 0.2956], ["C", "2a", 0.3419, 0.7498, 0.9408], ["C", "2a", 0.3882, 0.9707, 0.5101], ["C", "2a", 0.4178, 0.9542, 0.3962], ["H", "2a", 0.0763, 0.402, 0.2467], ["H", "2a", 0.058, 0.4557, 0.8814], ["H", "2a", 0.104, 0.5156, 0.5631], ["H", "2a", 0.1836, 0.0112, 0.6162], ["H", "2a", 0.2579, 0.7453, 0.743], ["H", "2a", 0.2763, 0.9436, 0.2058], ["H", "2a", 0.3465, 0.618, 1.0005], ["H", "2a", 0.4355, 0.435, 0.6133], ["H", "2a", 0.4889, 0.7828, 0.9334], ["O", "2a", 0.0017, 0.126, 0.9507], ["O", "2a", 0.2726, 0.926, 0.9935], ["O", "2a", 0.277, 0.4588, 0.4021], ["O", "2a", 0.4679, 0.4592, 0.2841], ["N", "2a", 0.0467, 0.8719, 0.8207], ["N", "2a", 0.4417, 0.4626, 0.3848], ["Cl", "2a", 0.2975, 0.3236, 0.7949]], "relaxed_in": "r²SCAN+rVV10", "starting_structure": "a measured one from the Crystallography Open Database"}, "values": {"sites": {"C1": {"Vzz_1e21_V_per_m2": 3.01, "asymmetry": 0.04}, "C2": {"Vzz_1e21_V_per_m2": 3.24, "asymmetry": 0.32}, "C3": {"Vzz_1e21_V_per_m2": 4.73, "asymmetry": 0.34}, "C4": {"Vzz_1e21_V_per_m2": -2.64, "asymmetry": 0.71}, "C5": {"Vzz_1e21_V_per_m2": 2.24, "asymmetry": 0.57}, "C6": {"Vzz_1e21_V_per_m2": 3.29, "asymmetry": 0.28}, "C7": {"Vzz_1e21_V_per_m2": 3.32, "asymmetry": 0.18}, "C8": {"Vzz_1e21_V_per_m2": 4.44, "asymmetry": 0.36}, "C9": {"Vzz_1e21_V_per_m2": -3.08, "asymmetry": 0.73}, "C10": {"Vzz_1e21_V_per_m2": 3.29, "asymmetry": 0.27}, "H1": {"Vzz_1e21_V_per_m2": 3.37, "asymmetry": 0.19, "isotope": "2H", "quadrupole_coupling_size_MHz": 0.233, "highest_NQR_line_MHz": 0.186}, "H2": {"Vzz_1e21_V_per_m2": 2.57, "asymmetry": 0.06, "isotope": "2H", "quadrupole_coupling_size_MHz": 0.178, "highest_NQR_line_MHz": 0.136}, "H3": {"Vzz_1e21_V_per_m2": 2.85, "asymmetry": 0.06, "isotope": "2H", "quadrupole_coupling_size_MHz": 0.197, "highest_NQR_line_MHz": 0.151}, "H4": {"Vzz_1e21_V_per_m2": 2.84, "asymmetry": 0.04, "isotope": "2H", "quadrupole_coupling_size_MHz": 0.196, "highest_NQR_line_MHz": 0.149}, "H5": {"Vzz_1e21_V_per_m2": 2.6, "asymmetry": 0.04, "isotope": "2H", "quadrupole_coupling_size_MHz": 0.18, "highest_NQR_line_MHz": 0.136}, "H6": {"Vzz_1e21_V_per_m2": 2.71, "asymmetry": 0.07, "isotope": "2H", "quadrupole_coupling_size_MHz": 0.188, "highest_NQR_line_MHz": 0.144}, "H7": {"Vzz_1e21_V_per_m2": 2.69, "asymmetry": 0.07, "isotope": "2H", "quadrupole_coupling_size_MHz": 0.186, "highest_NQR_line_MHz": 0.142}, "H8": {"Vzz_1e21_V_per_m2": 2.87, "asymmetry": 0.03, "isotope": "2H", "quadrupole_coupling_size_MHz": 0.198, "highest_NQR_line_MHz": 0.15}, "H9": {"Vzz_1e21_V_per_m2": 2.72, "asymmetry": 0.07, "isotope": "2H", "quadrupole_coupling_size_MHz": 0.188, "highest_NQR_line_MHz": 0.144}, "O1": {"Vzz_1e21_V_per_m2": -12.4, "asymmetry": 0.57, "isotope": "17O", "quadrupole_coupling_size_MHz": 7.69, "highest_NQR_line_MHz": 2.18}, "O2": {"Vzz_1e21_V_per_m2": 16.2, "asymmetry": 0.77, "isotope": "17O", "quadrupole_coupling_size_MHz": 10.0, "highest_NQR_line_MHz": 2.76}, "O3": {"Vzz_1e21_V_per_m2": -21.2, "asymmetry": 0.78, "isotope": "17O", "quadrupole_coupling_size_MHz": 13.1, "highest_NQR_line_MHz": 3.6}, "O4": {"Vzz_1e21_V_per_m2": -22.6, "asymmetry": 0.62, "isotope": "17O", "quadrupole_coupling_size_MHz": 14.0, "highest_NQR_line_MHz": 3.94}, "N1": {"Vzz_1e21_V_per_m2": -9.63, "asymmetry": 0.23, "isotope": "14N", "quadrupole_coupling_size_MHz": 4.76, "highest_NQR_line_MHz": 3.84}, "N2": {"Vzz_1e21_V_per_m2": -2.55, "asymmetry": 0.1, "isotope": "14N", "quadrupole_coupling_size_MHz": 1.26, "highest_NQR_line_MHz": 0.976}, "Cl": {"Vzz_1e21_V_per_m2": 34.5, "asymmetry": 0.01, "Vzz_axis": "towards a neighbouring C", "isotope": "35Cl", "quadrupole_coupling_size_MHz": 68.1, "highest_NQR_line_MHz": 34.1}}}, "ground_state": {"method": "r²SCAN+rVV10", "program": "dft", "energy_above_hull_meV_per_atom": 364, "magnetic_order": "none"}, "notes_on_the_results": {"notes": ["Among the atoms of Cl, Vzz lies along 2 different directions.", "By Löwdin's projections, Cl's p orbital along the axis of Vzz holds 1.30 electrons, and the two across it 1.95 each on average. These counts move charge from anions to cations, so they compare only between sites with like neighbours, and to about 0.03 electron. In our tests such counts followed large changes of a gradient, but not always those of about 10%.", "The remaining notes are on the crystal's structure and ground state.", "Its volume ends 6% smaller than in the measured structure from which it began. The calculation leaves out thermal and zero-point expansion."]}, "run_times": {"this_property": ["r²SCAN+rVV10 single point with electric field gradients (52 atoms, 90 k-points): 31 s on 16 vCPUs (AMD EPYC).", "r²SCAN+rVV10 single point (52 atoms, 90 k-points): 42 s on 16 vCPUs (AMD EPYC).", "Together these used 19 vCPU-minutes."]}}